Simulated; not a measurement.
{"formula": "Sr2PtHfO6", "space_group": "Fm-3m", "property": "spin–orbit splittings at the band edges", "method": {"name": "r²SCAN with spin–orbit coupling", "program": "dft", "known_error": "In our tests on 11 semiconductors with no atom heavier than tellurium, r²SCAN's split-off energies were typically 5% under the measured ones (in Carrier and Wei, arXiv:cond-mat/0403409), while its gaps are usually too narrow, and its spin splittings have had only one test against measurement (Sakano et al., arXiv:1205.3005)."}, "notes": ["The bands, and so the gap, were made self-consistent with spin–orbit coupling, with no atom moved.", "The crystal has an inversion, which with time reversal keeps every level twofold, so no band's spins are split.", "The remaining notes are on the crystal's structure and ground state.", "In our tests on compounds of Rh, Ir, Pd, Pt or Au with oxygen or a halogen, the gap in r²SCAN was typically 30 to 50% narrower than HSE06's, which may itself be too wide.", "With spin–orbit coupling a gap in r²SCAN is usually too narrow, so it needn't be nearer the real one than the gap without."], "structure": {"cell": {"a": 8.053}, "sites": [["Sr", "8c", 0.25, 0.25, 0.25], ["Pt", "4a", 0, 0, 0], ["Hf", "4b", 0.5, 0.5, 0.5], ["O", "24e", 0.2469, 0, 0]], "relaxed_in": "r²SCAN", "starting_structure": "a calculated one from the Alexandria database"}, "values": {"r²SCAN_gap_without_the_coupling_eV": 2.37, "r²SCAN_gap_with_the_coupling_eV": 2.26, "valence_top_at": "X", "conduction_bottom_at": "Γ", "valence_spin_splitting_meV": 0, "valence_spin_splitting_coefficient_α_eV_Å": 0, "conduction_spin_splitting_meV": 0, "conduction_spin_splitting_coefficient_α_eV_Å": 0}, "ground_state": {"method": "r²SCAN", "program": "dft", "energy_above_hull_meV_per_atom": 17, "magnetic_order": "none"}, "notes_on_the_results": {"notes": ["Without the coupling, neither edge is a threefold level that lies clear of the other bands, so no split-off energy is given.", "The remaining notes are on the crystal's structure and ground state.", "The crystal lies 17 meV per atom above another structure of this formula, one built by analogy with a form of Sr₂FePtO₆, in space group P2_1/c."]}, "run_times": {"this_property": ["r²SCAN+SOC single point with band energies (10 atoms, 4×4×4 k-mesh, with a search for the band edges over many further k-points): 9 s on 16 vCPUs (Intel Xeon)."]}}